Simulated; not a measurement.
{"defect": "interstitial O", "place": "4.3 Å from the electrode's outer plane at interface 1, in the amorphous HfO₂", "stack": "amorphous HfO₂ between TiN(001) electrodes with 5.2 more O per nm²", "series": ["Interstitial O, in a stack of amorphous HfO₂ between TiN(001) electrodes with 5.2 more O per nm², by its depth"], "model": "The clean cell has 301 atoms and an area of 116 Å², with sides of 10.8 and 10.8 Å. It repeats the electrode and the oxide with no vacuum, so it's a shorted capacitor with two interfaces, whose outer planes of metal are 20.0 Å apart. The electrode is 5 atomic planes of rock-salt TiN(001). It has r²SCAN's lattice. The oxide has 6 O atoms beyond its formula for each interface. So thin a glass lies partly in layers along the electrodes. In r²SCAN this glass's bands lie about 0.3 eV higher in its middle than near its faces, which a charged defect feels, and which the given edges average out. The learned potential PET-MAD melted the oxide and cooled it over 19 ps to its bulk's density, with springs that kept the electrode whole and the layers from mixing. r²SCAN took the lowest of 3 such stacks, tried 14 local disturbances on it (none of the last round lowered it by over 0.06 eV), and relaxed its atoms and period. It is one model, and a real interface has many structures. A barrier comes from a straight line through the oxide's inner potentials, extended towards the metal, though in a glass they can bend. ", "method": "Plane-wave PAW DFT, with waves that fade out about a cutoff of 510 eV and end at 561, a shifted 2×2×1 k-mesh and 0.2 eV of Gaussian smearing, extrapolated to none. The meta-GGA r²SCAN and the screened hybrid HSE06 each relaxed all the atoms, and the meta-GGA LAK is a single point on r²SCAN's structures. Each functional's last run had a search for lower electronic states, and a free spin unless a note says otherwise. A hybrid gives the oxide the widest gap of these, and is the least suited to the metal. The learned potential PET-MAD relaxed 39 starts at this site. r²SCAN relaxed 2 of the resulting forms, and then the lowest with its ions moved as for a higher and a lower charge. HSE06 began from r²SCAN's lowest, from any near rival of another charge, and with those moves if a level lay near the Fermi level. Before r²SCAN's lowest form was chosen, another learned potential relaxed 64 distortions of the best so far, which gave no new form to try. The lattice is the clean stack's. Every formation energy includes r²SCAN's step to a 4×4×1 mesh, which is −0.14 eV. The oxide's band edges are its bulk's in the same functional, lined up by the potential at its inner atoms. A glass's lie in the tails of its bands. The cell is neutral, so any charge on the defect comes from the electrodes, whose Fermi level sets it. Every value is for this cell's 8.6 × 10¹³ defects per cm², with no correction to a lone defect. Inside the oxide that density favours smaller charges, lowers a positive defect's levels and raises a negative one's. No value has vibrations or temperature.", "known_errors": "Against 10 measured barriers for electrons, in stacks with stoichiometric interfaces, HSE06 was 1.34 eV off on average (42% of their size), mostly too low. That failed our check, as it did no better between like cases than predicting no change. Against 8 measured barriers for electrons, in stacks with oxidised interfaces, HSE06 was 0.80 eV off on average (25% of their size), mostly too low. That failed our check, as it did no better between like cases than predicting no change. A defect's shift of the barrier had the measured sign in 9 of 9 cases in HSE06, as a median over sites, though 7 of those medians were under 0.1 eV. No formation energy or size of a shift was checked. Where this model's barriers differ from a real gate's, a defect inside the oxide can take another charge there, and its energy differs by about its charge times that. In r²SCAN, doubling the cell's area (at one k-point) lowered the formation energies of charged defects inside the oxide by 0.07 to 0.21 eV in HfO₂ (four cases, averaging 3.5% of their mean size) and by 0.4 to 0.5 eV in SiO₂ (three, 23%). It moved two in amorphous Al₂O₃ by −0.1 and +0.7 eV, the second of which had rebuilt the small cell's glass, and two at an interface by up to 0.06 eV. A harder search, from other random starts, agreed within 0.02 eV in 22 of 23 sampled cases, and lowered one O vacancy in a glass by 1.4 eV (23%). Both used only PET-MAD. Further starts from another learned potential lowered 5 of 50 cases by over 0.1 eV, by a median of 0.4 eV (19%) and up to 4.8, and the method says whether this case had those. No search annealed, so a lower form can still be missed, above all in a glass.", "notes": ["In HSE06 and r²SCAN the bonding also changed over 5 Å from the defect (Hf215–O225, O239–Hf270, Hf164–O192 and Hf211–O253), which is particular to this model, and the bands' shifts include that dipole.", "The barrier's shift is this form's, and not the defect's in general. In r²SCAN another form, in which no atom has left its site, is 2.22 eV higher, and at this cell's density shifts it by +0.10 eV instead of +0.49.", "Only places within 3 to 4 Å of one void were tried, and in a glass a search from 1 Å away has ended half an eV apart."], "conventions": "A formation energy exchanges atoms with O₂ molecules. Edges and peaks count from the Fermi level, and the near atoms' places from the defect, with z rising through the oxide from interface 1 to 2. The barrier runs from the Fermi level to the oxide's conduction edge, and HSE06's is for its own relaxed stack. The bands' shift fades towards a far electrode because the two are shorted. The barrier's shift follows that of the bands back to the nearer interface, and a positive one raises the electrode's effective work function. A peak is one in the density of Kohn–Sham states on the oxide's atoms near the defect, between −5 and +2.8 eV, and isn't a charge transition level. An orbital of both spins that lay wholly on those atoms would count as two states.", "formation_energy_eV": {"HSE06": -1.95, "LAK": -1.99, "r²SCAN": -2.12}, "shift_of_that_barrier_eV": {"HSE06": 0.51, "LAK": 0.5, "r²SCAN": 0.49}, "agreement_of_the_functionals": {"formation_energy": "the same sign in all, with a spread of 0.17 eV, or 8% of its mean size", "shift_of_the_barrier": "the same sign in all, with a spread of 0.02 eV, or 4% of its mean size"}, "relaxed_structure": {"HSE06": {"bonds_angstrom": {"O302": {"Hf266": 1.87, "Hf176": 1.94}}, "new_bonds_between_host_atoms_angstrom": {"O149–Hf160": 2.04, "Hf160–O252": 2.21, "Hf215–O225": 2.68, "Hf267–O292": 2.18, "Hf280–O292": 2.08}, "broken_bonds_angstrom": {"O149–Hf266": 3.59, "Hf160–O230": 3.38, "Hf160–O275": 3.59, "Hf164–O192": 2.9, "Hf211–O253": 3.03}, "largest_move_of_a_host_atom_angstrom": {"within 5 Å": 1.6, "beyond": 0.63}, "near_atoms_angstrom": {"O302": [0.0, 0.0, 0.0], "Hf266": [1.6, -0.38, -0.9], "Hf176": [-1.69, 0.9, -0.34], "O149": [-0.26, 2.52, 0.11], "O268": [-0.51, -2.76, -0.14], "O216": [-2.76, -0.91, -0.41], "O170": [-0.23, 0.21, 2.94], "O291": [0.76, -1.53, -2.42], "O132": [-1.74, 0.56, -2.35], "O283": [2.08, -2.21, -0.27], "O209": [3.07, 0.4, 0.26], "O219": [-2.77, 0.71, 1.51], "O294": [2.36, 1.12, -2.23], "O277": [2.33, -1.05, 2.36], "Hf154": [1.12, 3.1, 1.49], "Hf147": [0.62, -1.67, 3.33], "O165": [-1.05, -2.53, 2.6]}}, "r²SCAN": {"bonds_angstrom": {"O302": {"Hf266": 1.88, "Hf176": 1.95}}, "new_bonds_between_host_atoms_angstrom": {"O149–Hf160": 2.05, "Hf160–O252": 2.22, "Hf267–O292": 2.18, "Hf280–O292": 2.08}, "broken_bonds_angstrom": {"O149–Hf266": 3.58, "Hf160–O230": 3.36, "Hf160–O275": 3.59, "Hf211–O253": 3.02}, "largest_move_of_a_host_atom_angstrom": {"within 5 Å": 1.55, "beyond": 0.64}}}, "other_minima_without_the_electronic_search": {"r²SCAN": [{"eV_higher": 2.22, "bonded_to": "two Hf and one O"}]}, "electrons": {"HSE06": {"those_edges_as_the_layer_of_defects_shifts_them_eV": {"valence": -2.61, "conduction": 2.94}, "peaks_that_it_adds_in_that_gap": "none found", "bader_electrons_gained_by_the_electrode": -0.68, "bader_charges": {"O302": -1.25, "Hf266": 2.71, "Hf176": 2.77}, "their_changes_from_the_clean_stack": {"Hf266": -0.03, "Hf176": 0.04}, "spin_on_the_near_atoms_muB": 0.0, "shift_of_the_oxide's_bands_eV_by_distance_from_that_interface": {"5 Å": 0.25, "8 Å": 0.31, "11 Å": 0.31, "13 Å": 0.28, "16 Å": 0.17}}, "LAK": {"those_edges_as_the_layer_of_defects_shifts_them_eV": {"valence": -1.88}, "peaks_that_it_adds_in_that_gap": "none found", "bader_electrons_gained_by_the_electrode": -0.71, "bader_charges": {"O302": -1.25, "Hf266": 2.71, "Hf176": 2.78}, "their_changes_from_the_clean_stack": {"Hf266": -0.03, "Hf176": 0.04}, "spin_on_the_near_atoms_muB": 0.0, "shift_of_the_oxide's_bands_eV_by_distance_from_that_interface": {"5 Å": 0.26, "8 Å": 0.31, "11 Å": 0.31, "13 Å": 0.28, "16 Å": 0.18}}, "r²SCAN": {"those_edges_as_the_layer_of_defects_shifts_them_eV": {"valence": -1.81, "conduction": 2.63}, "peaks_that_it_adds_in_that_gap": "none found", "bader_electrons_gained_by_the_electrode": -0.67, "bader_charges": {"O302": -1.23, "Hf266": 2.66}, "their_changes_from_the_clean_stack": {"Hf266": -0.03, "Hf176": 0.04}, "spin_on_the_near_atoms_muB": 0.0, "shift_of_the_oxide's_bands_eV_by_distance_from_that_interface": {"5 Å": 0.25, "8 Å": 0.29, "11 Å": 0.3, "13 Å": 0.27, "16 Å": 0.17}}}, "run_times": ["search of the defect's forms with the learned potential PET-MAD (302 atoms): 618 s on 16 vCPUs (AMD EPYC).", "relaxation with r²SCAN (301 atoms): 154 s on 16 vCPUs (AMD EPYC).", "single point with r²SCAN, 2 runs (301 atoms): 286 to 718 s each on 32 vCPUs (AMD EPYC).", "relaxation with r²SCAN, 2 runs (302 atoms): 527 to 1,379 s each on 32 vCPUs (AMD EPYC, Intel Xeon).", "relaxation with r²SCAN, 3 runs (301 to 302 atoms): 28 to 46 s each on one H100.", "relaxations with a learned potential, and not DFT (302 atoms): 10 s on one shared H100.", "single point with r²SCAN, 2 runs (302 atoms): 21 to 56 s each on one H100.", "single point with HSE06, 2 runs (301 atoms): 248 to 254 s each on one H200.", "relaxation with HSE06 (301 atoms): 49 s on one H200.", "relaxation with HSE06, 2 runs (301 to 302 atoms): 59 to 81 s each on one H100.", "single point with HSE06 (302 atoms): 286 s on one H100.", "single point with LAK (301 atoms): 704 s on 32 vCPUs (AMD EPYC).", "single point with LAK (302 atoms): 59 s on one H100."]}